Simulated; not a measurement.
{"reaction": "Sn(NiPr2)4 → Sn(NiPr2)3 + NiPr2", "what": "Loss of NiPr2 from tetrakis(diisopropylamido)tin as a radical, in the gas", "ligands": {"NiPr2": "diisopropylamido"}, "about": "Each species is calculated as one uncharged molecule in vacuum, in its lowest form found, whatever its form in a real solid, liquid or vapour. Molecules are chosen to fill series, and some have never been made.", "series": ["Loss of NiPr2 from M(NiPr2)4 as a radical, in the gas", "Loss of X from SnX4 as a radical, in the gas", "Loss of NiPr2 from Sn(NiPr2)Z3 as a radical, in the gas"], "method": {"program": "The DFT code, in Gaussian basis sets, with all electrons and scalar relativity (X2C).", "structures": "Shapes, conformers and spins were searched with the learned potential OrbMol-v2. The lowest few of each spin were then relaxed in PBE0-D3(BJ), which also gave the harmonic vibrations. That used x2c-TZVPPall on C and H, and the energies' basis on other atoms.", "energies": "Single points on those structures, each with a search for lower electronic states, in x2c-TZVPPall (quadruple zeta from K on) with added diffuse functions, and with no counterpoise correction. Open shells are unrestricted, and so is a singlet where that lowers it. Each species has the spin that is lowest in ωB97M-V, which is the main method. ωB97M(2) is a double hybrid.", "thermal_terms": "An ideal gas at 1 bar, of rigid rotors with PBE0-D3(BJ)'s unscaled harmonic vibrations. The entropy of modes under about 100 cm⁻¹ is damped by Grimme's formula. Only one conformer counts, so entropies and free energies of floppy molecules are rough. All the methods share these terms, and the spin–orbit shift.", "charges_and_bond_orders": "Intrinsic charges and spin populations come from the DFT code's own form of intrinsic atomic orbitals, and bond orders are Wiberg–Mayer indices in similar orbitals.", "spin_orbit_coupling": "Its shift is that of self-consistent two-component PBE0, in a triple-zeta basis with spin–orbit core potentials on heavy atoms. A light degenerate radical has its first-order lowering instead, and a free F, Cl or Br atom has its hydride's shift plus that lowering (an atom's from the DFT code's built-in PBE atom)."}, "check_against_measurements": "This reaction counts as unchecked, as the check had too few cases like it. On 36 measured main-group bond enthalpies (nearly all to H, halogens or alkyls, and none of them to Ga or In), ωB97M-V is off by a mean of 10 kJ/mol (3.1%), and passes the marks that were set beforehand.", "check_of_the_search": "Of 139 random reactions that were searched again, with 2.5 times the effort and other random starts, 0 of 263 species and 2 of 32 saddles came out over 4 kJ/mol lower. The largest fall in a barrier was 41 kJ/mol (13%). The reaction enthalpies moved by a mean of 0.1 kJ/mol (0.04%). That leaves out 1 whose repeat hadn't ended.", "products_less_reactants": {"enthalpy_at_298_K_kJ_per_mol": {"ωB97M-V": 209.1, "PBE0-D3(BJ)": 181.0, "r²SCAN-D4": 150.4, "ωB97M(2)": 206.0}, "agreement": "The 4 values agree on its sign. They span 59 kJ/mol, or 28% of ωB97M-V's.", "its_parts_kJ_per_mol": {"ωB97M-V electronic energy": 225.0, "spin–orbit shift": -0.2, "PBE0-D3(BJ) zero-point energy": -18.9, "heating to 298 K": 3.2}, "PBE0-D3(BJ)_entropy_at_298_K_J_per_mol_K": 247, "ωB97M-V_Gibbs_energy_at_1_bar_kJ_per_mol": {"298 K": 135, "500 K": 86, "700 K": 39}, "D3(BJ)_dispersion's_part_of_PBE0's_value_kJ_per_mol": 62.1}, "the_broken_bond_in_PBE0-D3(BJ)": {"ligand": "NiPr2", "distances_Å": {"Sn–N": 2.05}, "bond_order": 0.78, "relaxed_force_constant_N_per_m": 241, "ligand's_intrinsic_charge_e": -0.36, "ligand's_Bader_charge_e": -0.55, "electronic_energy_to_part_the_unrelaxed_fragments_kJ_per_mol": 271, "their_relaxation_afterwards_kJ_per_mol": {"the rest": -46, "the ligand": -30}}, "ceilings_on_the_rate": {"method": "A rough ceiling, as no path was searched: the equilibrium constant, times the rate at which the two products would rejoin if every collision of hard spheres 5 Å across did so, and at most kT/h. A barrier to rejoining, a change of spin or the need to line up makes the real rate lower, perhaps by powers of ten. It's the forward rate alone, in the high-pressure limit, so a small molecule at a reactor's pressure can be far slower, and a surface far faster. The rates aren't checked against measurements, and an error of 10 kJ/mol changes one 8-fold at 300 °C. The methods share their entropies, whose error can be tenfold too, and isn't in the spread.", "200 °C": {"log10_of_the_rate_per_s": {"ωB97M-V": -0.6, "PBE0-D3(BJ)": 2.5, "r²SCAN-D4": 5.8, "ωB97M(2)": -0.3}, "spread_across_methods_in_powers_of_ten": 6.5, "in_ωB97M-V": {"set_by": "the products' parting", "ΔH_kJ_per_mol": 208, "log10_of_the_prefactor_of_exp(−ΔH/RT)_per_s": 22.3}}, "300 °C": {"log10_of_the_rate_per_s": {"ωB97M-V": 3.3, "PBE0-D3(BJ)": 5.9, "r²SCAN-D4": 8.7, "ωB97M(2)": 3.6}, "spread_across_methods_in_powers_of_ten": 5.3, "in_ωB97M-V": {"set_by": "the products' parting", "ΔH_kJ_per_mol": 207, "log10_of_the_prefactor_of_exp(−ΔH/RT)_per_s": 22.2}}, "400 °C": {"log10_of_the_rate_per_s": {"ωB97M-V": 6.0, "PBE0-D3(BJ)": 8.2, "r²SCAN-D4": 10.6, "ωB97M(2)": 6.3}, "spread_across_methods_in_powers_of_ten": 4.6, "in_ωB97M-V": {"set_by": "the products' parting", "ΔH_kJ_per_mol": 206, "log10_of_the_prefactor_of_exp(−ΔH/RT)_per_s": 22.0}}}, "species": [{"species": "Sn(NiPr2)4", "name": "tetrakis(diisopropylamido)tin", "formula": "C24H56N4Sn", "spin": "singlet", "starts_relaxed": {"by the learned potential": 104, "by DFT, until clearly higher": 2}, "in_PBE0-D3(BJ)": {"bonds_to_the_centre": [{"ligand": "NiPr2", "count": 2, "distances_Å": {"Sn–N": 2.05}, "bond_order": 0.78, "relaxed_force_constant_N_per_m": 241, "ligand's_intrinsic_charge_e": -0.36}, {"ligand": "NiPr2", "count": 2, "distances_Å": {"Sn–N": 2.038}, "bond_order": 0.79, "relaxed_force_constant_N_per_m": 269, "ligand's_intrinsic_charge_e": -0.35}], "angles_degrees": {"N–Sn–N": [103, 106, 108, 109, 112, 119]}, "centre's_charge_e": {"intrinsic": 1.41, "Bader": 2.17}, "dipole_moment_D": 0.59, "highest_filled_level_eV": -5.71, "orbital_gap_eV": 5.45, "zero_point_energy_kJ_per_mol": 2053.8, "entropy_at_298_K_J_per_mol_K": 936, "strongest_harmonic_infrared_bands_[cm⁻¹,km/mol]": [[1226, 211], [3046, 205], [3054, 198], [3120, 312], [3131, 212]], "atoms_Å": "Sn 0.000 0.000 0.000; C 0.786 2.064 3.397; C 1.388 1.078 2.396; C 2.766 0.600 2.841; N 0.477 0.005 1.994; C 0.425 -1.197 2.821; C 0.141 -0.911 4.294; C -0.646 -2.166 2.343; H -0.207 2.374 3.068; H 0.691 1.652 4.401; H 1.416 2.956 3.465; H 1.555 1.665 1.489; H 3.427 1.457 2.987; H 2.737 0.048 3.781; H 3.221 -0.046 2.087; H 1.391 -1.728 2.778; H -0.782 -0.336 4.397; H 0.015 -1.857 4.826; H 0.942 -0.364 4.787; H -0.511 -3.133 2.833; H -0.606 -2.342 1.270; H -1.643 -1.808 2.598; C 0.575 4.000 0.049; C -0.060 2.904 -0.805; C -0.423 3.453 -2.183; N 0.742 1.688 -0.869; C 2.018 1.807 -1.562; C 2.035 1.069 -2.894; C 3.198 1.409 -0.688; H -0.074 4.878 0.090; H 0.742 3.655 1.069; H 1.535 4.323 -0.361; H -0.996 2.621 -0.318; H 0.461 3.807 -2.719; H -1.107 4.299 -2.090; H -0.904 2.689 -2.793; H 2.150 2.871 -1.787; H 1.219 1.413 -3.531; H 2.978 1.227 -3.423; H 1.905 0.000 -2.732; H 3.281 2.067 0.177; H 3.089 0.387 -0.321; H 4.136 1.458 -1.246; C -3.968 -0.476 1.278; C -2.721 0.395 1.181; C -3.020 1.815 1.672; N -2.014 0.296 -0.092; C -2.658 0.589 -1.369; C -3.504 -0.551 -1.942; C -3.496 1.867 -1.412; H -3.758 -1.497 0.958; H -4.786 -0.088 0.668; H -4.322 -0.505 2.312; H -2.013 0.009 1.915; H -3.840 2.292 1.138; H -3.293 1.779 2.730; H -2.136 2.449 1.581; H -1.836 0.752 -2.076; H -4.425 -0.691 -1.375; H -3.784 -0.324 -2.974; H -2.963 -1.494 -1.941; H -2.962 2.729 -1.017; H -4.426 1.751 -0.854; H -3.766 2.083 -2.448; C -1.047 -3.323 -1.166; C 0.124 -2.557 -1.778; C -0.292 -1.808 -3.034; N 0.804 -1.692 -0.825; C 2.058 -2.199 -0.271; C 3.178 -2.247 -1.309; C 1.952 -3.567 0.403; H -1.557 -3.933 -1.916; H -0.706 -3.982 -0.368; H -1.777 -2.633 -0.736; H 0.857 -3.306 -2.098; H -0.872 -2.449 -3.701; H -0.913 -0.942 -2.795; H 0.580 -1.445 -3.576; H 2.360 -1.490 0.508; H 4.114 -2.573 -0.849; H 2.943 -2.959 -2.105; H 3.343 -1.275 -1.768; H 1.702 -4.346 -0.322; H 1.199 -3.577 1.188; H 2.911 -3.837 0.849"}}, {"species": "Sn(NiPr2)3", "name": "tris(diisopropylamido)tin", "formula": "C18H42N3Sn", "spin": "doublet", "⟨S²⟩_in_ωB97M-V": 0.758, "starts_relaxed": {"by the learned potential": 76, "by DFT, until clearly higher": 2}, "in_PBE0-D3(BJ)": {"bonds_to_the_centre": [{"ligand": "NiPr2", "count": 2, "distances_Å": {"Sn–N": 2.068}, "bond_order": 0.82, "relaxed_force_constant_N_per_m": 207, "ligand's_intrinsic_charge_e": -0.33}, {"ligand": "NiPr2", "count": 1, "distances_Å": {"Sn–N": 2.081}, "bond_order": 0.89, "relaxed_force_constant_N_per_m": 193, "ligand's_intrinsic_charge_e": -0.25}], "angles_degrees": {"N–Sn–N": [99, 105, 106]}, "centre's_charge_e": {"intrinsic": 0.89, "Bader": 1.49}, "centre's_intrinsic_spin_population": 0.47, "dipole_moment_D": 0.4, "highest_filled_level_eV": -5.11, "orbital_gap_eV": 2.37, "zero_point_energy_kJ_per_mol": 1532.3, "entropy_at_298_K_J_per_mol_K": 793, "strongest_harmonic_infrared_bands_[cm⁻¹,km/mol]": [[1224, 160], [3043, 191], [3106, 189], [3118, 211], [3136, 140]], "atoms_Å": "Sn 0.000 0.000 0.000; C 2.064 3.488 1.050; C 0.796 2.991 0.355; C -0.203 4.141 0.237; N 0.278 1.791 0.997; C -0.354 1.964 2.296; C 0.079 0.886 3.277; C -1.880 2.024 2.233; H 1.851 3.815 2.071; H 2.490 4.341 0.515; H 2.814 2.700 1.102; H 1.079 2.695 -0.660; H -0.473 4.533 1.219; H 0.233 4.965 -0.333; H -1.119 3.831 -0.265; H -0.006 2.922 2.701; H 1.162 0.880 3.397; H -0.225 -0.106 2.927; H -0.382 1.038 4.256; H -2.220 2.807 1.555; H -2.276 1.070 1.872; H -2.311 2.214 3.219; C 4.047 -0.573 -0.890; C 3.025 -0.136 0.160; C 3.677 -0.039 1.534; N 1.826 -0.961 0.102; C 1.932 -2.331 0.571; C 1.207 -3.284 -0.368; C 1.441 -2.541 2.002; H 4.913 0.094 -0.887; H 3.605 -0.560 -1.886; H 4.412 -1.584 -0.693; H 2.712 0.876 -0.116; H 4.533 0.640 1.506; H 2.967 0.338 2.270; H 4.042 -1.011 1.873; H 2.995 -2.601 0.549; H 1.290 -4.318 -0.026; H 1.607 -3.217 -1.380; H 0.141 -3.038 -0.410; H 1.928 -1.857 2.696; H 0.362 -2.362 2.055; H 1.624 -3.565 2.339; C 1.345 0.075 -4.065; C 0.613 -0.546 -2.881; C -0.336 -1.645 -3.352; N -0.018 0.462 -2.029; C -1.078 1.235 -2.667; C -2.318 1.365 -1.795; C -0.593 2.616 -3.104; H 1.906 -0.695 -4.599; H 2.046 0.841 -3.730; H 0.654 0.529 -4.779; H 1.367 -1.021 -2.249; H 0.218 -2.421 -3.886; H -0.838 -2.111 -2.502; H -1.102 -1.267 -4.033; H -1.389 0.704 -3.575; H -3.082 1.960 -2.299; H -2.082 1.864 -0.851; H -2.739 0.385 -1.565; H -1.374 3.133 -3.667; H 0.291 2.543 -3.736; H -0.338 3.229 -2.241"}}, {"species": "NiPr2", "name": "diisopropylaminyl radical", "formula": "C6H14N", "smiles": "CC(C)[N]C(C)C", "spin": "doublet", "⟨S²⟩_in_ωB97M-V": 0.754}], "run_times": ["search over shapes, conformers and spins, with the learned potential OrbMol-v2, 3 runs (21 to 85 atoms): 61 to 2,171 s each on 4 vCPUs (AMD EPYC, Intel Xeon).", "PBE0-D3(BJ) relaxations and vibrations, in the DFT code (85 atoms): 108 s on one H200.", "single points in four functionals, with PBE0's charges and bond orders, in the DFT code (85 atoms): 80 s on one H200.", "PBE0-D3(BJ) relaxations and vibrations, in the DFT code (64 atoms): 2,380 s on 32 vCPUs (AMD EPYC).", "single points in four functionals, with PBE0's charges and bond orders, in the DFT code (64 atoms): 682 s on 32 vCPUs (AMD EPYC).", "PBE0-D3(BJ) relaxations and vibrations, in the DFT code (21 atoms): 71 s on 8 vCPUs (AMD EPYC).", "single points in four functionals, with PBE0's charges and bond orders, in the DFT code (21 atoms): 65 s on 8 vCPUs (AMD EPYC).", "PBE0 single points without and with spin–orbit coupling, in the DFT code, 2 runs (64 to 85 atoms): 67 to 629 s each on 32 vCPUs (AMD EPYC).", "PBE0 single points without and with spin–orbit coupling, in the DFT code (21 atoms): 93 s on 8 vCPUs (AMD EPYC).", "PBE0-D3(BJ) single points of the two unrelaxed fragments, in the DFT code (64 atoms): 33 s on 32 vCPUs (AMD EPYC)."]}